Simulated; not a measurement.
{"formula": "CrFe2Ni", "space_group": "Cmm2", "property": "electric field gradients and quadrupole couplings", "method": {"name": "r²SCAN", "program": "our DFT code", "known_error": "In our tests on 74 crystals, none a known magnet or with a U, 83 quadrupole couplings lay typically 10% from the measured ones, but small ones can be far off, and in four salts with nearly degenerate d orbitals Fe's Mössbauer splittings were mostly 1.6 to 3 times too large."}, "notes": ["The gradients are for atoms at rest. Vzz is the tensor's principal value of largest size. A coupling is the size of eQVzz/h, for the isotope's tabulated quadrupole moment Q (Stone, IAEA, INDC(NDS)-0833, 2021). A site's number counts its element's sites in the structure's order.", "The gradient at Ni is less sure than the known error says. In our repeats of gradients over 0.3 × 10²¹ V/m² that passed our other checks, our DFT code's and VASP's sizes differed by over a quarter at 17 of 48 sites of Ni and 12 of 44 of Ir, against 4% of all others.", "The gradients are those of the magnetic state, whose order, uneven filling of the orbitals or slight distortion can give a site a gradient or an asymmetry that the structure's symmetry forbids. Where it makes a site's atoms differ, the largest is given. An NQR line leaves out the hyperfine field of that order, which would split it.", "The remaining notes are on the crystal's structure and ground state.", "r²SCAN puts the magnetic metals Cr, Fe and Co too low in energy beside many of their compounds, so one that has been made can seem unstable, most of all where that element is among its competing phases.", "r²SCAN can give a metal moments that are too large, or that the real one lacks, and can choose the wrong order."], "caution": "Some of these results are doubtful; see the notes after them.", "values": {"sites": {"Cr": {"Vzz_1e21_V_per_m2": -0.85, "asymmetry": 0.77, "Vzz_axis": "along a", "isotope": "53Cr", "quadrupole_coupling_size_MHz": 3.09, "highest_NQR_line_MHz": 1.69}, "Fe1": {"Vzz_1e21_V_per_m2": 2.78, "asymmetry": 0.01}, "Fe2": {"Vzz_1e21_V_per_m2": -0.89, "asymmetry": 0.68}, "Ni": {"Vzz_1e21_V_per_m2": -1.03, "asymmetry": 0.2, "isotope": "61Ni", "quadrupole_coupling_size_MHz": 4.03, "highest_NQR_line_MHz": 2.03}}}, "structure": {"cell": {"a": 3.014, "b": 3.829, "c": 7.829}, "sites": [["Cr", "2a", 0, 0, 0], ["Fe", "2a", 0, 0, 0.488], ["Fe", "2b", 0, 0.5, 0.743], ["Ni", "2b", 0, 0.5, 0.2421]], "relaxed_in": "r²SCAN", "starting_structure": "a calculated one from the Alexandria database"}, "ground_state": {"method": "r²SCAN", "program": "our DFT code", "energy_above_hull_meV_per_atom": 189, "magnetic_order": "ferrimagnetic"}, "notes_on_the_results": {"notes": ["By Löwdin's projections, Cr's d orbitals hold 5.27 electrons, and dxy + dx²−y² − (dxz + dyz)/2 − dz² is −0.04, with z along the axis of Vzz. These counts move charge from anions to cations, so they compare only between sites with like neighbours, and to about 0.03 electron. A positive imbalance makes Vzz more positive, but uneven p orbitals, which aren't counted, often outweigh it.", "At Fe1, Fe2 and Ni, a coarser mesh of k-points may change the gradient by up to a quarter, or by 0.04 × 10²¹ V/m² where it is small.", "The remaining notes are on the crystal's structure and ground state.", "Another structure of this formula, one from Alexandria in space group I4/mmm, lies 99 meV per atom below the crystal."]}, "run_times": {"this_property": ["Our DFT code, r²SCAN single point with electric field gradients, 2 runs (4 atoms, spin-polarised): 52 s (8,748 k-points) and 6.5 min (23,276 k-points) on 16 vCPUs.", "Our DFT code, r²SCAN single point (4 atoms, 4,608 k-points, spin-polarised): 95 s on 16 vCPUs (Intel Xeon).", "Together these used 2.4 vCPU-hours."]}}